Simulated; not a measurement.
{"formula": "BaSn2Sb2", "space_group": "I4/mmm", "property": "optical response and colour of a metal", "method": {"name": "r²SCAN+rVV10", "program": "dft", "known_error": "In our tests on 21 metals, its reflectance near 633 nm missed the measured one by 4 percentage points in the median, but by 19 to 28 in copper, TiN and AuAl₂, and in an earlier test by 38 in VN."}, "notes": ["The spectrum is that of independent particles, without local fields or spin–orbit coupling. The free electrons' damping isn't calculated, but taken as 0.1 eV. The transitions between bands are smeared by 0.1 eV, and their lifetimes, which would smooth peaks and dips, are left out.", "A reflectance is a flat surface's at normal incidence, and the colour is that of its mirror reflection in daylight. They and ε are means over polarisations. The film is free-standing and has that mean ε, and the sunlight is AM1.5G. The sphere is far smaller than the wavelength, and a value for a range is a mean over photon energy.", "The lowest plasmon is taken as the first energy at which ε₁ rises through zero with an ε₂ under 2, or under 5 if that zero is sharp. The strongest peak of energy loss can lie far higher. Over 8 eV ε₁ often grazes zero, so the plasmon can be many eV wide, and another zero could have counted. Its energy hasn't been tested against measurement."], "caution": "The crystal's structure or ground state is in some doubt; see the notes after the results.", "structure": {"cell": {"a": 5.773, "c": 9.837}, "sites": [["Ba", "2a", 0, 0, 0], ["Sn", "4e", 0, 0, 0.3505], ["Sb", "4d", 0, 0.5, 0.25]], "relaxed_in": "r²SCAN+rVV10", "starting_structure": "a calculated one from the Alexandria database"}, "values": {"unscreened_plasma_energy_of_free_electrons_eV": 4.98, "least_unscreened_plasma_energy_over_polarisations_eV": 1.49, "polarisation_of_plasmon_and_onset": "across c", "lowest_plasmon_eV": 11.78, "interband_onset_eV": null, "reflectance_percent": {"450 nm": 55, "550 nm": 53, "633 nm": 55, "650 nm": 54}, "permittivity_at_633_nm": {"ε1": 5.9, "ε2": 20}, "interband_ε2": {"0.5 eV": 19, "0.75 eV": 36, "1 eV": 20, "1.25 eV": 13, "1.5 eV": 15, "2 eV": 20, "3 eV": 16, "5 eV": 6.8}, "colour_CIELAB": {"L*": 78, "a*": 1, "b*": -2, "C*": 2}, "sunlight_absorbed_by_an_opaque_piece_percent": 43, "daylight_through_a_10_nm_film_percent": 21, "width_of_hyperbolic_range_eV": 0.15, "absorption_of_a_small_sphere_in_water_um2_per_um3": {"400 to 700 nm": 12, "700 to 1350 nm": 4.3}, "mean_interband_ε2_from_800_to_2500_nm": 21}, "ground_state": {"method": "r²SCAN+rVV10", "program": "dft", "energy_above_hull_meV_per_atom": 91, "magnetic_order": "none"}, "notes_on_the_results": {"notes": ["The free electrons' plasma energy is 4.98 eV (6.0 across c and 1.5 along c). The plasmon is given for light polarised across c, where the crystal conducts best. With the transitions between bands, the lowest plasmon lies at 11.78 eV, where that polarisation's ε₁ rises through zero and ε₂, with the free electrons' part, is 0.50.", "Up to 8 eV, the mean ε₂ of the transitions between bands has local peaks of 36 at 0.8 eV and 21 at 2.3 eV. For light polarised across c, the ε₂ of the transitions between bands is already over 1 at 0.3 eV, the lowest energy that is looked at, so no onset is given. A clear window, in which it stays under 1 just above the plasmon, is looked for only where the plasmon lies under 5 eV.", "At 633 nm, by axis, ε is −3.0 + 20i across c and 24 + 19i along c. Depending on the polarisation, it reflects 57% across c and 50% along c, a contrast of 6 points by the unrounded values.", "The absorption of a small sphere of it in water has no strong, clear peak between 0.5 and 5 eV, but rises to 76 μm² per μm³ by 5 eV. The sphere's plasmon needs ε₁ near −3.5 and a small ε₂.", "From 0.44 eV to 0.59 eV the crystal is hyperbolic: ε₁ is negative for one polarisation and positive for another, and in both larger in size than ε₂. The loss matters least at 0.50 eV, where ε is −93 + 54i across c and 8.6 + 5.0i along c. Its lower end is set by the positive ε₁, and just beyond it ε is 5.5 + 5.9i along c. Its upper end is set by the negative ε₁, and just beyond it ε is −52 + 55i across c.", "The remaining notes are on the crystal's structure and ground state.", "Another structure of this formula, one from Alexandria in space group R-3m, lies 89 meV per atom below the crystal."]}, "run_times": {"this_property": ["r²SCAN+rVV10 single point with independent-particle optics (5 atoms, 432 k-points, 85 bands, k·p interpolation between the k-points): 68 s on 4 vCPUs (Intel Xeon)."]}}